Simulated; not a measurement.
{"formula": "ZrSi2", "space_group": "Cmmm", "property": "electric field gradients and quadrupole couplings", "method": {"name": "r²SCAN", "program": "dft", "known_error": "In our tests on 74 crystals, 83 quadrupole couplings of various elements lay typically 10% from the measured ones, and within 25% four times in five, though small ones can be far off."}, "notes": ["The gradients are for atoms at rest. Vzz is the tensor's principal value of largest size. A coupling is the size of eQVzz/h, for the isotope's tabulated quadrupole moment Q (Stone, IAEA, INDC(NDS)-0833, 2021). A site's number counts its element's sites in the structure's order."], "caution": "Some of these results are doubtful; see the notes after them.", "values": {"sites": {"Zr": {"Vzz_1e21_V_per_m2": 3.05, "asymmetry": 0.62, "Vzz_axis": "along b", "isotope": "91Zr", "quadrupole_coupling_size_MHz": 13.0, "highest_NQR_line_MHz": 3.66}, "Si1": {"Vzz_1e21_V_per_m2": -4.63, "asymmetry": 0.43}, "Si2": {"Vzz_1e21_V_per_m2": -4.49, "asymmetry": 0.34}, "Si3": {"Vzz_1e21_V_per_m2": 2.89, "asymmetry": 0.57}}}, "structure": {"cell": {"a": 3.641, "b": 15.275, "c": 3.66}, "sites": [["Zr", "4i", 0, 0.3546, 0], ["Si", "2a", 0, 0, 0], ["Si", "2c", 0.5, 0, 0.5], ["Si", "4j", 0, 0.1994, 0.5]], "relaxed_in": "r²SCAN", "starting_structure": "a calculated one from the Alexandria database"}, "ground_state": {"method": "r²SCAN", "program": "dft", "energy_above_hull_meV_per_atom": 102, "magnetic_order": "none"}, "notes_on_the_results": {"notes": ["At Si1, Si2 and Si3, a coarser mesh of k-points may change the gradient by up to a quarter, or by 0.04 × 10²¹ V/m² where it is small.", "The remaining notes are on the crystal's structure and ground state.", "The crystal lies 102 meV per atom above another structure of this formula, a measured one (COD 1532424) in space group Cmcm."]}, "run_times": {"this_property": ["r²SCAN single point with electric field gradients, 2 runs (6 atoms): 7 s (1,944 k-points) and 11 s (3,960 k-points) on 16 vCPUs (AMD EPYC)."]}}